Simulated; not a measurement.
{"formula": "CrMnRhZn", "space_group": "F-43m", "property": "optical response and colour of a metal", "method": {"name": "r²SCAN", "program": "dft", "known_error": "In our tests on 21 metals, its reflectance near 633 nm missed the measured one by 4 percentage points in the median, but by 19 to 28 in copper, TiN and AuAl₂, and in an earlier test by 38 in VN."}, "notes": ["The spectrum is that of independent particles, without local fields or spin–orbit coupling. The free electrons' damping isn't calculated, but taken as 0.1 eV. The transitions between bands are smeared by 0.1 eV, and their lifetimes, which would smooth peaks and dips, are left out.", "A reflectance is a flat surface's at normal incidence, and the colour is that of its mirror reflection in daylight. They and ε are means over polarisations. The film is free-standing and has that mean ε, and the sunlight is AM1.5G. The sphere is far smaller than the wavelength, and a value for a range is a mean over photon energy. The dip is the lowest clear local minimum from 390 to 750 nm, and its place is only rough.", "These are the figures of the magnetic order that is given, and can change much with that order. The plasma energy and colour can be far off if the moments are false.", "The lowest plasmon is taken as the first energy at which ε₁ rises through zero with an ε₂ under 2, or under 5 if that zero is sharp. The strongest peak of energy loss can lie far higher. Over 8 eV ε₁ often grazes zero, so the plasmon can be many eV wide, and another zero could have counted. Its energy hasn't been tested against measurement.", "The remaining notes are on the crystal's structure and ground state.", "r²SCAN puts the magnetic metals Cr, Fe and Co too low in energy beside many of their compounds, so one that has been made can seem unstable, most of all where that element is among its competing phases.", "r²SCAN can give a metal moments that are too large, or that the real one lacks, and can choose the wrong order."], "structure": {"cell": {"a": 6.053}, "sites": [["Cr", "4a", 0, 0, 0], ["Mn", "4c", 0.25, 0.25, 0.25], ["Rh", "4b", 0.5, 0.5, 0.5], ["Zn", "4d", 0.75, 0.75, 0.75]], "relaxed_in": "r²SCAN", "starting_structure": "a calculated one from the Alexandria database"}, "values": {"unscreened_plasma_energy_of_free_electrons_eV": 4.62, "lowest_plasmon_eV": 9.05, "interband_onset_eV": null, "reflectance_percent": {"450 nm": 41, "550 nm": 51, "633 nm": 53, "650 nm": 54}, "permittivity_at_633_nm": {"ε1": -0.87, "ε2": 18}, "dip_in_reflectance": {"wavelength_nm": 460, "reflectance_percent": 41}, "interband_ε2": {"0.5 eV": 45, "0.75 eV": 37, "1 eV": 27, "1.25 eV": 24, "1.5 eV": 24, "2 eV": 17, "3 eV": 15, "5 eV": 7.4}, "plasmonic_quality_−ε1/ε2_at_633_nm": 0.05, "colour_CIELAB": {"L*": 76, "a*": 1, "b*": 8, "C*": 8}, "sunlight_absorbed_by_an_opaque_piece_percent": 44, "daylight_through_a_10_nm_film_percent": 29, "absorption_of_a_small_sphere_in_water_um2_per_um3": {"400 to 700 nm": 15, "700 to 1350 nm": 5.6}, "mean_interband_ε2_from_800_to_2500_nm": 30}, "ground_state": {"method": "r²SCAN", "program": "dft", "energy_above_hull_meV_per_atom": 25, "magnetic_order": "ferrimagnetic"}, "notes_on_the_results": {"notes": ["The mean ε₁ first rises through zero at 1.32 eV, but with an ε₂ of 25 that is too damped to count as a plasmon. The lowest zero that is sharp, or has little loss, is the plasmon at 9.05 eV.", "Up to 8 eV, the mean ε₂ of the transitions between bands has local peaks of 46 at 0.5 eV and 19 at 3.5 eV. It is already over 1 at 0.3 eV, the lowest energy that is looked at, so no onset is given. A clear window, in which it stays under 1 just above the plasmon, is looked for only where the plasmon lies under 5 eV.", "Between 0.5 and 5 eV, a small sphere of it in water absorbs with its most prominent peak at 2.60 eV, where its cross-section for each volume is 18 μm² per μm³ and ε is 2.3 + 13i. By 5 eV that cross-section has risen further, to 73. The sphere's plasmon needs ε₁ near −3.5 and a small ε₂."]}, "run_times": {"this_property": ["r²SCAN single point with independent-particle optics (4 atoms, 16×16×16 k-mesh, 64 bands, k·p interpolation between the k-points, spin-polarised): 86 s on 4 vCPUs (Intel Xeon)."]}}